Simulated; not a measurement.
{"formula": "Ti3CoZn2", "space_group": "P4/mmm", "property": "plasma frequency and Fermi velocity", "method": {"name": "r²SCAN", "program": "The DFT code and BoltzTraP2 26.3.1", "known_error": "In our tests on 28 metals, its plasma frequencies missed the measured ones by 13% in the median and were mostly too high, most of all in the magnets Fe and FeSn, at 1.7 and 2.6 times the measured."}, "notes": ["BoltzTraP2 interpolated the bands from 216 irreducible k-points. The sums over the Fermi surface are at 300 K, without spin–orbit coupling. The plasma frequency is Drude's, unscreened. All electrons are taken to have one mean free path λ, which isn't calculated. Correlations that make electrons heavier are left out.", "These are the figures of the magnetic order that is given, and can change much with that order.", "The remaining notes are on the crystal's structure and ground state.", "r²SCAN puts the magnetic metals Cr, Fe and Co too low in energy beside many of their compounds, so one that has been made can seem unstable, most of all where that element is among its competing phases.", "r²SCAN can give a metal moments that are too large, or that the real one lacks, and can choose the wrong order."], "values": {"plasma_frequency_eV": 2.45, "rms_fermi_velocity_1e5_m_per_s": 2.6, "resistivity_times_mean_free_path_1e-16_ohm_m2": 24.8, "lowest_plasma_frequency_eV": 2.14, "highest_plasma_frequency_eV": 2.59, "resistivity_times_mean_free_path_along_best_axis_1e-16_ohm_m2": 22.6, "resistivity_times_mean_free_path_along_worst_axis_1e-16_ohm_m2": 30.8, "spin_polarisation_of_current_percent": 35}, "structure": {"cell": {"a": 3.042, "c": 9.567}, "sites": [["Ti", "1a", 0, 0, 0], ["Ti", "2g", 0, 0, 0.3485], ["Co", "1d", 0.5, 0.5, 0.5], ["Zn", "2h", 0.5, 0.5, 0.1763]], "relaxed_in": "r²SCAN", "starting_structure": "a calculated one from the Alexandria database"}, "ground_state": {"method": "r²SCAN", "program": "dft", "energy_above_hull_meV_per_atom": 30, "magnetic_order": "ferrimagnetic"}, "notes_on_the_results": {"notes": ["The plasma frequency is 2.59 eV in the ab plane and 2.14 along c, with a root mean square of 2.45.", "The resistivity times λ is 22.6 × 10⁻¹⁶ Ω m² in the ab plane and 30.8 along c, with a harmonic mean of 24.8.", "The mean plasma frequency is 2.01 eV for the majority spin and 1.39 eV for the minority spin, which add in squares. In these sums the two spins have 0.43 and 0.07 states per eV and atom, with root-mean-square velocities of 2.30 and 3.97 × 10⁵ m/s. With one relaxation time, the current's spin polarisation is 35%, in favour of the majority spin."]}, "run_times": {"this_property": ["r²SCAN single point with band energies (6 atoms, 972 k-points, bands at 98 k-points, spin-polarised): 27 s on 4 vCPUs (AMD EPYC).", "r²SCAN single point with band energies, 2 runs (6 atoms, 972 k-points, spin-polarised): 11 s (bands at 216 k-points) and 16 s (bands at 320 k-points) on 16 vCPUs (AMD EPYC).", "BoltzTraP2, band interpolation and Boltzmann transport, 2 runs (6 atoms, 9 bands): 4 s (98 irreducible k-points) and 6 s (216 irreducible k-points) on 4 vCPUs (AMD EPYC).", "Together these used 9.7 vCPU-minutes."]}}